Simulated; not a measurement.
{"property": "core-level binding energies and their shifts (XPS)", "surface": "Ru(0001), with a quarter layer of O in hcp hollows (2×2)", "species": "SiMe3(OEt) (ethoxytrimethylsilane), adsorbed whole. Its H is near enough to the surface's Ru for a long or partial bond.", "structure_from": "r²SCAN+rVV10 in our DFT code relaxed it, after a search with a learned potential. It's the lowest structure found in which the adsorbate stays whole, and its reactions, which may lead lower, weren't searched for. In that functional it lies at -1.10 eV from the clean slab and the free adsorbate.", "series": ["Core levels after adsorption of trimethylsilyl compounds, Me3SiX, on Ru(0001), with a quarter layer of O in hcp hollows (2×2), changing the group X", "Core levels after adsorption of SiMe3(OEt) on the metals, nitrides and oxides that meet in selective deposition, changing the surface", "Core levels after adsorption of SiMe3(OEt) on Ru(0001), changing how the surface is ended"], "slab": "The slab was cut from the bulk crystal, with 4 atomic layers. The lowest 2 are held at the bulk's places. Here its cell has 64 Ru, 5 O, Si, 5 C and 14 H in all, on 1.01 nm², which makes 0.99 of the added species per nm².", "definition": "A binding energy is the energy that takes one electron out of that atom's core shell, with the other electrons relaxed and the nuclei held, as in the main line of an X-ray photoelectron spectrum (XPS). It counts from the Fermi level. For a shift from a gas, the clean face's work function is added. A shift is this line less the other, so that a positive one is a higher binding energy. Its initial-state part is the change in the depth of the shell's Kohn–Sham level without a hole, and its final-state part is the rest, which is negative where the hole is better screened. Satellites, multiplets and vibrations are left out.", "method": "Plane-wave PAW DFT in VASP 6.6.1, in r²SCAN, RPBE and PBEsol, all on that one structure, with a cutoff of 450 eV, real-space projectors, Gaussian smearing of 0.15 eV, a shifted 3×3 mesh, and the Coulomb kernel cut off across the vacuum. The PAW files are Ru, O, Si_GW, C and H. Each energy is the difference of two self-consistent total energies, with and without the hole (ΔSCF). The hole is spherical and has no spin, and the rest of the core is frozen. The runs have no spin. The electron goes to the Fermi level. Our own classical correction, for a charge and its mirror image with the calculated dipole, takes out the repulsion of the hole's periodic images. Charges are Bader's, from critic2, and count the hole's own. They're only a rough guide to a shift, since a hole makes its atom's basin swell, and the border between two atoms of one element moves easily. So a species' gain of Bader electrons overstates what the hole draws from the slab, most of all where its atom is bonded to the surface. A bond here is a distance within about 0.4 Å of the sum of two covalent radii.", "scale": "The calculation gives only differences, so each functional is made to match one measured line of each element, which no shift depends on: Si 2p3/2 at 107.1 eV in SiH4 gas (our estimate from the 107.3 eV that Ozaki et al., 2016 give for Si 2p, which we take for the doublet's centre); O 1s at 539.9 eV in H2O gas (as given by Ozaki et al., 2016); C 1s at 290.84 eV in CH4 gas (as given by Wang and Chong, 2025); Ru 3d5/2 at 280 eV from the Fermi level in ruthenium (as given by the X-Ray Data Booklet).", "known_errors": "Our lab check was on faces of metals, clean and with atoms or small molecules. r²SCAN missed 19 measured shifts of the substrate's own top atoms by 0.07 eV on average, or 20% of their mean size (RPBE by 0.06 eV and PBEsol by 0.06 eV), and by 0.1 at most, and had the right sign in 15 of the 15 of 0.2 eV or more. It missed 34 binding energies by 0.20 eV on average, or 0.05% (RPBE by 0.26 eV and PBEsol by 0.27 eV), and by 0.7 at most. In a change of those from one species or surface to another it missed by 0.29 eV, or 23% of the changes' mean size. That met our own marks. It had no case like this one, with such a species on this sort of substrate, so these values' errors may be larger. On the molecules by which we chose the PAW files, r²SCAN's shifts differed on average from those of all-electron PySCF, whose whole core relaxes, by 0.18 eV for Si (7%; 6 molecules; 0.11 eV in the final-state part alone), 0.03 eV for O (2%; 8 molecules; 0.05 eV in the final-state part alone), 0.05 eV for C (1%; 10 molecules; 0.03 eV in the final-state part alone) and 0.34 eV for Ru (5%; 3 molecules; 0.07 eV in the final-state part alone). In tests on Al, Cu or Ru, a line moved by 0.02 eV on average and 0.07 at most with the holes twice as far apart, at the same coverage (6 holes, in PBEsol); by 0.01 eV on average and 0.02 at most with a finer k-mesh (6 holes, in PBEsol); by 0.04 eV on average and 0.14 at most with a cutoff of 600 eV and exact projectors (6 holes, in r²SCAN). At the top of a tall species the holes' distance moved one by 0.11 eV. No thicker slab of a metal was tested. No shift of a surface species from a free molecule was checked against measurements, and such a one also has the error of the face's vacuum level. The lines are for this coverage, and include the field of the species in the other cells. In three PBEsol tests outside metals, a quarter of the coverage moved a line by 0.14 to 0.37 eV, or 14 to 27% of the species' change to the vacuum level. A line also depends on its structure: bonds 0.02 Å shorter moved one molecule's Hf 4f by 0.22 eV.", "substrate": {"about": "Its own lines are of a hole in a supercell of 96 atoms of the bulk crystal, at the slab's calculated lattice. The scales' crystals have lattices of their own, so even a pure metal's line can differ a little from the one that sets its scale.", "binding_energy_eV": {"Ru 3d5/2": {"r²SCAN": 279.99, "RPBE": 280.0, "PBEsol": 279.99}}, "clean_face's_work_function_eV": {"r²SCAN": 5.21, "RPBE": 5.02, "PBEsol": 5.3}, "work_function_with_the_species_in_r²SCAN_eV": 4.05}, "lines": [{"line": "Si 2p3/2", "atom": "Si1", "which_is": "Si in SiMe3(OEt) (which has no bond to the surface), bonded to O and 3 C", "atoms_like_it_with_itself": 1, "bond_lengths_ang": {"O": [1.66], "C": [1.86, 1.86, 1.87]}, "height_over_the_clean_face's_outermost_heavy_atom_ang": 2.7, "doubt": "With a hole in every cell the work function is under 2 eV, so the species probably draws too many electrons. In one such test, putting the holes twice as far apart cut those by 30%, and the line by 0.11 eV.", "binding_energy_eV": {"r²SCAN": 100.91, "RPBE": 100.9, "PBEsol": 100.8}, "shifts": [{"from": "free SiMe3(OEt)'s Si bonded to O and 3 C", "eV": {"r²SCAN": -0.13, "RPBE": -0.23, "PBEsol": -0.13}, "initial-state_part_in_r²SCAN_eV": 1.44, "final-state_part_in_r²SCAN_eV": -1.57}], "in_r²SCAN": {"bader_charge_without_and_with_the_hole_e": [2.89, 2.24], "species'_gain_of_bader_electrons_with_the_hole": 0.32, "correction_for_the_hole's_images_already_included_eV": -0.23}}, {"line": "O 1s", "atom": "O2", "which_is": "O in SiMe3(OEt) (which has no bond to the surface), bonded to C and Si", "atoms_like_it_with_itself": 1, "bond_lengths_ang": {"C": [1.43], "Si": [1.66]}, "height_over_the_clean_face's_outermost_heavy_atom_ang": 1.7, "binding_energy_eV": {"r²SCAN": 531.75, "RPBE": 531.73, "PBEsol": 531.76}, "shifts": [{"from": "free SiMe3(OEt)'s O bonded to C and Si", "eV": {"r²SCAN": -0.38, "RPBE": -0.49, "PBEsol": -0.37}, "initial-state_part_in_r²SCAN_eV": 1.52, "final-state_part_in_r²SCAN_eV": -1.9}], "in_r²SCAN": {"bader_charge_without_and_with_the_hole_e": [-1.39, -0.8], "species'_gain_of_bader_electrons_with_the_hole": 0.27, "correction_for_the_hole's_images_already_included_eV": -0.15}}, {"line": "C 1s", "atom": "C3", "which_is": "C in SiMe3(OEt) (which has no bond to the surface), bonded to 3 H and Si", "atoms_like_it_with_itself": 2, "bond_lengths_ang": {"H": [1.09, 1.09, 1.09], "Si": [1.86]}, "height_over_the_clean_face's_outermost_heavy_atom_ang": 3.3, "doubt": "With a hole in every cell the work function is under 2 eV, so the species probably draws too many electrons. In one such test, putting the holes twice as far apart cut those by 30%, and the line by 0.11 eV.", "binding_energy_eV": {"r²SCAN": 284.43, "RPBE": 284.57, "PBEsol": 284.42}, "shifts": [{"from": "free SiMe3(OEt)'s C bonded to 3 H and Si", "eV": {"r²SCAN": -0.14, "RPBE": -0.16, "PBEsol": -0.12}, "initial-state_part_in_r²SCAN_eV": 1.14, "final-state_part_in_r²SCAN_eV": -1.28}], "in_r²SCAN": {"bader_charge_without_and_with_the_hole_e": [-0.71, -1.38], "species'_gain_of_bader_electrons_with_the_hole": 0.3, "range_of_the_like_atoms'_initial-state_shifts_from_this_one_eV": [0.0, 0.1], "correction_for_the_hole's_images_already_included_eV": -0.33}}, {"line": "C 1s", "atom": "C4", "which_is": "C in SiMe3(OEt) (which has no bond to the surface), bonded to 3 H and Si", "atoms_like_it_with_itself": 1, "bond_lengths_ang": {"H": [1.09, 1.09, 1.12], "Si": [1.87]}, "height_over_the_clean_face's_outermost_heavy_atom_ang": 1.5, "binding_energy_eV": {"r²SCAN": 283.74, "RPBE": 283.78, "PBEsol": 283.73}, "shifts": [{"from": "free SiMe3(OEt)'s C bonded to 3 H and Si (the one at 289.72 eV in r²SCAN, 1.86 Å from its heavy neighbour)", "eV": {"r²SCAN": -0.77, "RPBE": -0.89, "PBEsol": -0.74}, "initial-state_part_in_r²SCAN_eV": 1.71, "final-state_part_in_r²SCAN_eV": -2.48}], "in_r²SCAN": {"bader_charge_without_and_with_the_hole_e": [-0.77, -1.46], "species'_gain_of_bader_electrons_with_the_hole": 0.34, "correction_for_the_hole's_images_already_included_eV": -0.08}}, {"line": "C 1s", "atom": "C5", "which_is": "C in SiMe3(OEt) (which has no bond to the surface), bonded to 2 H, O and C", "atoms_like_it_with_itself": 1, "bond_lengths_ang": {"H": [1.09, 1.1], "O": [1.43], "C": [1.51]}, "height_over_the_clean_face's_outermost_heavy_atom_ang": 2.3, "binding_energy_eV": {"r²SCAN": 286.33, "RPBE": 286.29, "PBEsol": 286.2}, "shifts": [{"from": "free SiMe3(OEt)'s C bonded to 2 H, O and C", "eV": {"r²SCAN": -0.5, "RPBE": -0.61, "PBEsol": -0.52}, "initial-state_part_in_r²SCAN_eV": 1.27, "final-state_part_in_r²SCAN_eV": -1.77}], "in_r²SCAN": {"bader_charge_without_and_with_the_hole_e": [0.49, -0.58], "species'_gain_of_bader_electrons_with_the_hole": 0.29, "correction_for_the_hole's_images_already_included_eV": -0.15}}, {"line": "C 1s", "atom": "C6", "which_is": "C in SiMe3(OEt) (which has no bond to the surface), bonded to 3 H and C", "atoms_like_it_with_itself": 1, "bond_lengths_ang": {"H": [1.09, 1.09, 1.11], "C": [1.51]}, "height_over_the_clean_face's_outermost_heavy_atom_ang": 2.0, "binding_energy_eV": {"r²SCAN": 284.4, "RPBE": 284.39, "PBEsol": 284.28}, "shifts": [{"from": "free SiMe3(OEt)'s C bonded to 3 H and C", "eV": {"r²SCAN": -0.91, "RPBE": -1.07, "PBEsol": -0.95}, "initial-state_part_in_r²SCAN_eV": 1.6, "final-state_part_in_r²SCAN_eV": -2.51}], "in_r²SCAN": {"bader_charge_without_and_with_the_hole_e": [0.02, -1.12], "species'_gain_of_bader_electrons_with_the_hole": 0.34, "correction_for_the_hole's_images_already_included_eV": -0.09}}], "agreement_of_the_functionals": {"shifts_whose_sign_they_agree_on": 6, "shifts_whose_sign_they_disagree_on": 0, "their_mean_span": "0.12 eV, or 24% of the shifts' mean size"}, "clean_face's_top_atoms'_binding_energies_in_r²SCAN_eV": ["O bonded to 3 Ru, 0.0 Å deep: 530.12"], "structure": {"about": "In Å, with z along the outward normal. The atoms with lines are numbered, and the rest of the species and the slab's nearest atoms follow.", "cell_ang": [[10.788, 0.0, 0.0], [-5.394, 9.343, 0.0], [0.0, 0.0, 23.0]], "atoms": ["Si1 0.00 0.00 0.00", "O2 1.16 0.74 -0.94", "C3 -1.25 1.23 0.63", "C4 -0.79 -1.24 -1.15", "C5 2.10 1.68 -0.41", "C6 1.69 3.10 -0.70", "H -2.05 0.73 1.18", "H -0.79 1.95 1.32", "H -1.69 1.78 -0.20", "C 0.81 -0.91 1.41", "H 1.30 -0.23 2.12", "H 1.57 -1.60 1.03", "H 0.08 -1.49 1.96", "H -1.31 -0.64 -1.94", "H -0.02 -1.90 -1.54", "H -1.57 -1.85 -0.70", "H 1.57 3.24 -1.80", "H 0.72 3.36 -0.27", "H 2.45 3.81 -0.36", "H 3.07 1.46 -0.86", "H 2.20 1.54 0.68", "Ru -0.85 -1.25 -3.88", "Ru 1.85 3.42 -3.90", "O 7.25 6.53 -2.68", "O 4.56 1.86 -2.68", "O -0.87 1.88 -2.70", "Ru -2.29 1.05 -3.83", "Ru 5.83 5.70 -3.82", "Ru 0.60 1.04 -3.79", "O 1.86 6.53 -2.68", "Ru -3.55 -1.17 -3.82", "Ru 3.14 1.03 -3.83", "Ru 1.87 -1.17 -3.83", "Ru -0.86 3.52 -3.83", "Ru 0.43 5.72 -3.82", "Ru 3.28 5.70 -3.82"]}, "run_times": ["the ground state of a slab in VASP, in PBEsol and then RPBE and then r²SCAN (89 atoms): 1,179 s on 16 vCPUs (AMD EPYC).", "a core hole of a slab in VASP, in PBEsol and then RPBE and then r²SCAN, 6 runs (89 atoms): 1,720 to 2,866 s each on 16 vCPUs (AMD EPYC, Intel Xeon)."]}